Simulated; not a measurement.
{"material": "amorphous Si₂N₂O", "defect": "interstitial H", "method": "These results are calculated by density functional theory, in the hybrid HSE06 unless a key names another functional. The film is modelled by 6 periodic cells, with no surface, which were chosen from 32 for a low energy, a wide gap and few dangling bonds. First the learned potential PET-MAD-S 1.6 quenched 1 from the melt at about 60 K/ps, with springs to keep hot anions from pairing; learned NEP potentials quenched 5 from the melt at about 4 K/ps and a chosen density, with springs against gas molecules, and the learned PET-MAD-S 1.6 annealed those. r²SCAN then aged each by keeping whichever of over 100 local disturbances lowered it, and r²SCAN+rVV10 relaxed it to zero stress. Plain r²SCAN then relaxed its atoms once more. Each site is a random hollow of a cell. The film only relaxes about the defect, and isn't melted or annealed with it, so an impurity that was there during growth may be bonded otherwise. The search can move the defect by a bond or more, and to another place at each charge. Our plane-wave PAW DFT code relaxed each charge at fixed volume and spin, first in r²SCAN (500 eV) from distorted starts and from the neighbouring charges' structures, and then in HSE06 (450 eV) from the best of those, at the k-point (¼, ¼, ¼), with Γ too for the band edges. Spin–orbit coupling and zero-point motion are left out. Charged cells have Kumagai and Oba's correction, and vertical levels that of Gake et al., both in our own code, with the film's dielectric constants from perturbation theory in r²SCAN, at Γ in one to three of its cells.", "known_error": "In our tests, mostly on vacancies, H and main-group guests in oxides and nitrides, a site's thermodynamic level in HSE06 moved by 0.05 eV in VASP at the same structures (root mean square), by 0.2 in a cell four times as large, and by 0.2 with 60% more starts, which moved a mean of six sites by 0.1. Most hardly moved, and a few by 1 eV or more. Those starts moved HSE06's vertical levels by 0.4 eV, and formation energies in both HSE06 and r²SCAN by 0.2, apart from two sites in Si₃N₄. Where we compared them, HSE06's gaps of such cells lay from about 1.5 eV under measured ones (SiO₂ and AlN) to about 1 over (Nb₂O₅), so whether a level near an edge is in a real film's gap isn't settled.", "check_against_measurements": "We found no measured level of an identified defect in an amorphous nitride. In HSE06, eleven vertical levels in amorphous oxides were 0.9 eV from measured absorption, photoemission and detrapping energies (root mean square), which misses our bar of 0.6, though an absorption also has the attraction that these leave out. The error in a change was 1.2 eV, against 2.1 for predicting none. HSE06's thermodynamic levels in two silicate glasses failed against redox potentials in melts: under 80% of pairs were in order, and changes were worse than predicting none. A melt compensates each charge and these cells don't, and the errors follow the defect's charge, by about 1 eV for each unit.", "definitions": "A level is the Fermi level at which two relaxed charges are equal in energy, whatever barrier lies between them. A vertical level keeps the atoms of its first charge, and has no attraction between electron and hole. Each method's edges are its own highest filled and lowest empty levels of the same cell with nothing added. They can be tail states, and they and the film's own traps can lie on the miscoordinated atoms that a fast quench leaves. U is the level at which a charge gains an electron less that at which it loses one. It is given only at sites where every carrier is on or beside the defect, so its mean needn't be the difference of the mean levels. A carrier counts as spread if under about half of it lies in a sphere of 15 atoms' volume. So small a cell can't hold a shallow, hydrogen-like state. A state with no unpaired electron is spin-restricted. Each method has its own state of each charge, which is the lowest that it found, except that one with a spread carrier has to be 0.7 eV lower to count, and one with a carrier trapped elsewhere 0.5 eV. Charges that weren't tried can be lower, as the film itself can trap further carriers. A bond is any contact within 0.45 Å of the covalent radii's sum that no third atom bridges at over 80°. Formation energies have the Fermi level at the method's own valence edge, and exchange atoms with H₂ molecules. They leave out what the glass itself gained, where undoing the defect shows a gain. An atom's spin or share is that in its Voronoi cell.", "charges_tried": ["+1", "0", "−1"], "site": "1 of 12", "place_angstrom": [0.62, 5.84, 10.57], "the_host_cells_atoms_by_number_of_bonds_in_r2scan": {"N": {"3": 44}, "O": {"2": 22}, "Si": {"4": 44}}, "structure_before_relaxing_made_from_the_r2scan_host": {"lattice_angstrom": [[11.022, -0.137, 0.061], [-0.137, 10.921, 0.035], [0.061, 0.035, 10.791]], "positions_angstrom": {"N1": [3.45, 0.89, 3.95], "N2": [7.99, 3.3, 9.17], "N3": [1.53, 9.65, 4.34], "N4": [6.12, 5.06, 7.89], "N5": [3.49, 0.44, 9.02], "N6": [10.26, 2.83, 3.14], "N7": [5.55, 7.4, 6.23], "N8": [6.37, 1.04, 4.39], "N9": [5.03, 4.61, 10.49], "N10": [3.64, 9.05, 10.58], "N11": [4.93, 0.68, 6.58], "N12": [4.88, 2.7, 8.5], "N13": [4.54, 2.79, 2.05], "N14": [6.62, 2.12, 0.44], "N15": [1.38, 8.79, 1.58], "N16": [0.16, 9.2, 6.72], "N17": [6.08, 4.74, 2.17], "N18": [4.64, 6.94, 9.14], "N19": [0.5, 1.02, 10.42], "N20": [4.67, 9.4, 4.94], "N21": [1.73, 7.89, 9.53], "N22": [10.86, 1.03, 7.78], "N23": [0.22, 6.28, 5.93], "N24": [6.95, 2.76, 6.6], "N25": [2.53, 2.38, 7.16], "N26": [7.3, 9.43, 4.46], "N27": [10.36, 9.59, 9.31], "N28": [8.84, 5.11, 7.34], "N29": [10.56, 7.89, 3.03], "N30": [3.05, 0.75, 0.91], "N31": [2.53, 7.8, 6.18], "N32": [8.3, 6.75, 2.13], "N33": [10.37, 7.36, 0.24], "N34": [9.1, 0.98, 10.05], "N35": [9.21, 7.87, 5.26], "N36": [0.75, 1.43, 5.12], "N37": [8.6, 5.72, 10.04], "N38": [2.05, 6.96, 3.7], "N39": [0.64, 3.85, 7.04], "N40": [9.26, 0.19, 4.24], "N41": [9.79, 4.44, 0.94], "N42": [3.1, 6.57, 0.95], "N43": [4.09, 9.12, 7.78], "N44": [10.11, 7.2, 8.21], "O45": [8.88, 10.09, 6.84], "O46": [9.87, 9.85, 1.2], "O47": [10.54, 3.34, 9.5], "O48": [2.37, 10.61, 6.56], "O49": [6.84, 0.93, 8.58], "O50": [6.06, 7.17, 3.55], "O51": [3.49, 4.93, 3.18], "O52": [5.25, 3.57, 4.64], "O53": [3.29, 4.76, 8.22], "O54": [2.64, 5.07, 5.75], "O55": [0.96, 5.16, 2.22], "O56": [7.74, 3.3, 3.99], "O57": [2.48, 2.73, 9.91], "O58": [1.22, 2.88, 1.32], "O59": [0.76, 0.7, 2.84], "O60": [7.61, 0.08, 2.02], "O61": [5.17, 0.2, 2.26], "O62": [9.73, 3.52, 5.61], "O63": [5.55, 10.76, 10.72], "O64": [5.86, 6.99, 0.84], "O65": [9.43, 5.41, 3.97], "O66": [7.38, 7.38, 8.23], "Si67": [5.92, 6.76, 7.84], "Si68": [9.25, 3.81, 4.11], "Si69": [10.39, 4.69, 6.56], "Si70": [5.65, 3.52, 0.91], "Si71": [5.9, 1.73, 7.52], "Si72": [6.59, 2.67, 4.93], "Si73": [6.59, 6.4, 2.18], "Si74": [6.31, 0.56, 1.16], "Si75": [4.82, 4.06, 3.15], "Si76": [1.79, 0.45, 4.12], "Si77": [10.37, 7.54, 6.53], "Si78": [-0.01, 8.1, 9.4], "Si79": [3.89, 10.71, 10.58], "Si80": [7.62, 0.06, 3.66], "Si81": [3.29, 2.1, 8.67], "Si82": [8.79, 9.6, 5.28], "Si83": [3.92, 1.23, 2.32], "Si84": [9.26, 6.14, 0.75], "Si85": [4.81, 4.37, 8.78], "Si86": [4.87, 0.24, 4.88], "Si87": [9.22, 4.12, 10.12], "Si88": [6.03, 8.3, 4.73], "Si89": [10.08, 10.69, 10.61], "Si90": [1.87, 6.44, 5.35], "Si91": [4.15, 8.36, 6.25], "Si92": [1.65, 9.28, 5.99], "Si93": [9.28, 7.0, 3.66], "Si94": [0.86, 2.12, 6.69], "Si95": [7.5, 4.04, 7.65], "Si96": [10.61, 1.26, 3.86], "Si97": [2.34, 4.12, 7.06], "Si98": [3.67, 10.72, 7.55], "Si99": [4.69, 6.29, 10.82], "Si100": [10.53, 1.73, 9.34], "Si101": [10.69, 8.48, 1.47], "Si102": [2.33, 8.04, 0.41], "Si103": [8.66, 6.42, 8.5], "Si104": [7.6, 1.76, 9.76], "Si105": [0.05, 3.86, 1.82], "Si106": [10.28, 10.24, 7.7], "Si107": [1.23, 8.39, 3.25], "Si108": [1.76, 1.75, 0.3], "Si109": [2.42, 5.86, 2.42], "Si110": [3.47, 8.23, 9.07], "H111": [0.62, 5.84, 10.57]}}, "gap_in_hse06_ev": 5.14, "gap_in_r2scan_ev": 4.16, "levels": [{"charges": "+1/0", "above_valence_edge_in_hse06_ev": 3.94, "below_conduction_edge_in_hse06_ev": 1.2, "above_valence_edge_in_r2scan_ev": 3.2, "notes_on_hse06": ["Here a carrier lies mainly on the film's atoms beyond the defect's first neighbours at charge 0, in a trap that the film has anyway or that the defect made."]}, {"charges": "0/−1", "above_valence_edge_in_hse06_ev": 2.95, "below_conduction_edge_in_hse06_ev": 2.18, "above_valence_edge_in_r2scan_ev": 2.19, "notes_on_hse06": ["Here a carrier lies mainly on the film's atoms beyond the defect's first neighbours at charge 0, in a trap that the film has anyway or that the defect made."]}, {"charges": "+1/−1", "above_valence_edge_in_hse06_ev": 3.44, "below_conduction_edge_in_hse06_ev": 1.69, "above_valence_edge_in_r2scan_ev": 2.7}], "states_in_hse06": [{"charge": "+1", "unpaired_electrons": 0, "carriers": "on or beside the defect", "lowest_of_the_charges_tried_at_fermi_levels": "below 3.44 eV", "formation_energy_in_hse06_ev": -2.32, "formation_energy_in_r2scan_ev": -1.61, "correction_included_in_hse06_ev": 0.3, "bonds_of_the_added_H": "N at 1.03 Å", "unpaired_electrons_tried_in_either_method": [0], "starts": {"HSE06": 1, "r²SCAN": 21}, "largest_force_ev_per_angstrom": 0.044, "relaxed_positions_of_atoms_that_moved_over_0.15_angstrom": {"N10": [3.5, 9.1, 10.52], "N21": [1.73, 7.68, 9.54], "H111": [1.67, 6.66, 9.41]}}, {"charge": "0", "unpaired_electrons": 1, "carriers": "some trapped elsewhere in the film", "formation_energy_in_hse06_ev": 1.62, "formation_energy_in_r2scan_ev": 1.59, "bonds_of_the_added_H": "N at 1.02 Å", "atoms_with_most_spin": [{"atom": "Si93", "spin": 0.51, "from_the_added_atom_angstrom": 6.2, "bonds": "O at 1.68, N at 1.74, N at 1.94, N at 1.95 Å"}, {"atom": "N35", "spin": 0.11, "from_the_added_atom_angstrom": 5.4, "bonds": "Si at 1.68, Si at 1.72, Si at 1.95 Å"}], "other_minima": [{"uncorrected_energy_over_this_in_hse06_ev": 0.89, "unpaired_electrons": 1, "carriers": "on or beside the defect"}, {"uncorrected_energy_over_this_in_hse06_ev": 1.21, "unpaired_electrons": 1}], "unpaired_electrons_tried_in_either_method": [1], "starts": {"HSE06": 3, "r²SCAN": 24}, "largest_force_ev_per_angstrom": 0.019, "relaxed_positions_of_atoms_that_moved_over_0.15_angstrom": {"N10": [3.46, 9.1, 10.52], "N16": [0.33, 9.19, 6.94], "N21": [1.71, 7.67, 9.55], "N32": [8.23, 6.67, 2.02], "N35": [9.38, 8.02, 5.4], "O45": [9.0, 10.21, 6.88], "O50": [5.94, 7.24, 3.43], "Si78": [-0.15, 8.13, 9.45], "Si93": [9.04, 7.04, 3.74], "Si107": [1.08, 8.34, 3.29], "H111": [1.64, 6.66, 9.43]}}, {"charge": "−1", "unpaired_electrons": 0, "lowest_of_the_charges_tried_at_fermi_levels": "above 3.44 eV", "formation_energy_in_hse06_ev": 4.57, "formation_energy_in_r2scan_ev": 3.78, "correction_included_in_hse06_ev": 0.27, "bonds_of_the_added_H": "Si at 1.48 Å", "unpaired_electrons_tried_in_either_method": [0], "starts": {"HSE06": 1, "r²SCAN": 15}, "largest_force_ev_per_angstrom": 0.007, "relaxed_positions_of_atoms_that_moved_over_0.15_angstrom": {"N27": [9.99, 9.66, 9.25], "N33": [10.49, 7.18, 0.29], "N34": [9.07, 1.1, 10.19], "Si78": [0.29, 7.11, 9.45], "H111": [0.53, 5.64, 9.42]}}]}